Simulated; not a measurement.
{"formula": "SrCa2CrF8", "space_group": "Pmmm", "property": "altermagnetism and spin splitting", "method": {"name": "r²SCAN+U (U = 1 eV on Cr)", "program": "dft", "known_error": "Its classing of a given order agreed with a second analysis for all 137 antiferromagnets in our tests, so it is as sure as the calculated order and structure."}, "notes": ["The remaining notes are on the crystal's structure and ground state.", "In our tests on five chlorides and bromides, the gap in r²SCAN with a U was up to 1.5 eV too narrow. We have tested no fluoride, whose gap may be several eV too narrow.", "r²SCAN+U can choose the wrong magnetic order, or give one to a crystal that really has none."], "values": {"is_altermagnet": false, "largest_spin_moment_within_a_sphere_μB": 3.32}, "structure": {"cell": {"a": 4.042, "b": 5.463, "c": 7.432}, "sites": [["Sr", "1a", 0, 0, 0], ["Ca", "2t", 0.5, 0.5, 0.2647], ["Cr", "1c", 0, 0, 0.5], ["F", "2o", 0.5, 0.2603, 0], ["F", "2p", 0.5, 0.2459, 0.5], ["F", "4u", 0, 0.2484, 0.2781]], "relaxed_in": "r²SCAN+U (U = 1 eV on Cr)", "starting_structure": "a calculated one from the Alexandria database"}, "ground_state": {"method": "r²SCAN+U", "program": "dft", "energy_above_hull_meV_per_atom": 79, "magnetic_order": "antiferromagnetic"}, "notes_on_the_results": {"notes": ["In the calculated order, spins are opposed in all of the Cr–Cr pairs at 4.04 Å and in all at 5.46 Å. The real crystal's pattern can be another.", "It isn't an altermagnet, since a translation takes one spin's atoms to the other's, which makes the two spins' bands the same at every k-point. None of the orders that were searched is one."]}}